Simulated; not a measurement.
{"formula": "Ba8Ga2Sn", "space_group": "C2/m", "property": "Bader charges", "method": {"name": "r²SCAN, with Bader's analysis of the density", "program": "our DFT code", "known_error": "In our tests on over 100 crystals, our DFT code's and VASP's mean charges of an element differed by 0.01 e in the median, and by about 0.3 e at most, in perchlorates, where our DFT code's match a calculation with all the electrons."}, "notes": ["Sites are numbered by element in the order of the structure's list, and are given only where an element's atoms differ by 0.05 e or more.", "A Bader charge is not an oxidation state: in a salt it's usually smaller, and in an alloy it also counts how the atoms share the space.", "Our own script averages the atoms' charges, and gives any maximum of the density on a bond between two like atoms of a non-metal or metalloid to those atoms.", "Electrons between the atoms, as in an electride, count as an atom's unless the density has a maximum there.", "The values leave out spin–orbit coupling."], "caution": "The crystal's structure or ground state is in some doubt; see the notes after the results.", "structure": {"cell": {"a": 20.886, "b": 5.889, "c": 8.451, "beta": 110.37}, "sites": [["Ba", "4i", 0.0987, 0, 0.4494], ["Ba", "4i", 0.1721, 0, 0.962], ["Ba", "4i", 0.3018, 0, 0.6882], ["Ba", "4i", 0.4673, 0, 0.2137], ["Ga", "4i", 0.317, 0, 0.3081], ["Sn", "2a", 0, 0, 0]], "relaxed_in": "r²SCAN", "starting_structure": "a calculated one from the Alexandria database"}, "values": {"mean_charges_e": {"Ba": 0.85, "Ga": -2.22, "Sn": -2.37}, "charges_of_unlike_sites_e": {"Ba1": 0.73, "Ba2": 0.94, "Ba3": 0.82, "Ba4": 0.92}, "mean_basin_volumes_Å3": {"Ba": 38.4, "Ga": 56.3, "Sn": 67.6}}, "ground_state": {"method": "r²SCAN", "program": "our DFT code", "energy_above_hull_meV_per_atom": 31, "magnetic_order": "ferromagnetic", "kind_of_order_is_decided_in_this_method": false}, "notes_on_the_results": {"notes": ["The remaining notes are on the crystal's structure and ground state.", "DFT often gives a metal weak moments that the real one lacks, so this one's may not be real."]}, "run_times": {"this_property": ["Our DFT code, r²SCAN single point with Bader charges (11 atoms, 200 k-points, spin-polarised): 77 s on 16 vCPUs (AMD EPYC)."]}}